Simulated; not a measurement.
{"formula": "GaAlO3", "space_group": "R32", "property": "core-level binding energy in X-ray photoemission", "of": {"line": "Al 2p3/2"}, "method": {"name": "HSE06 without the valence electrons' spin–orbit coupling, with a core electron taken out of one atom in a supercell of 80 atoms, and the valence electrons relaxed (ΔSCF)", "program": "dft", "known_error": "In our tests without moments, this calculation in HSE06 missed 25 measured lines of B to Ti by 0.45 eV on average, mostly on the low side."}, "notes": ["The hole leaves the supercell charged. The DFT code adds 0.66 eV for its periodic images, with the electrons' permittivity of 3.4 to 3.5 that it gives in r²SCAN.", "Counted from the valence band's top, an energy tells as much of that top as of the atom's charge, and a spectrum that is counted from the Fermi level would lie higher.", "The energies are the calculation's own, with no measured line to set their scale. In the supercell, the DFT code's search for a lower state of the electrons was off. Satellites, vibrations and surfaces are left out.", "The remaining notes are on the crystal's structure and ground state.", "The gap in r²SCAN is typically 20 to 30% too narrow, by our tests."], "values": {"binding_energy_from_the_valence_band_top_eV": 70.89, "counted_from": "the valence band's top"}, "structure": {"cell": {"a": 4.876, "c": 13.212}, "sites": [["Ga", "6c", 0, 0, 0.1043], ["Al", "6c", 0, 0, 0.3971], ["O", "9d", 0.3165, 0, 0], ["O", "9e", 0.7055, 0, 0.5]], "relaxed_in": "r²SCAN", "starting_structure": "an ordered model of a disordered alloy, made by putting other elements into a structure from the Materials Project or the Crystallography Open Database and relaxing it with the learned potential PET-OMat"}, "ground_state": {"method": "r²SCAN", "program": "dft", "energy_above_hull_meV_per_atom": 20, "magnetic_order": "none"}, "notes_on_the_results": {"notes": ["The same calculation in plain r²SCAN gives 73.26 eV. Part of that difference is the core's own, and alike in all of the element's crystals."]}, "run_times": {"this_property": ["HSE06 single point (10 atoms, 72 k-points): 13 s on 16 vCPUs (AMD EPYC).", "r²SCAN DFPT permittivity and Born charges with their ground state (10 atoms, 100 k-points, further k-points of its own for the field's response): 11 s on 4 vCPUs (AMD EPYC).", "pydefect, image-charge correction: 3 s on 4 vCPUs (AMD EPYC).", "HSE06 ΔSCF core-level binding energy from a ground state and a spin-polarised core-hole run (80 atoms, 9 k-points): 19 min on 16 vCPUs (AMD EPYC).", "r²SCAN single point (10 atoms, 72 k-points): 5 s on 4 vCPUs (AMD EPYC).", "r²SCAN ΔSCF core-level binding energy from a ground state and a spin-polarised core-hole run (80 atoms, 9 k-points): 51 s on 16 vCPUs (AMD EPYC).", "Together these used 5.5 vCPU-hours."]}}